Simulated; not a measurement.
{"material": "RuAl(110) on TiO₂(110) (brookite structure)", "family": "metal films on ceramics with which they would react", "design": {"metal": "RuAl(110)", "substrate": "brookite-TiO2(110)"}, "interface": "RuAl(110) on TiO₂(110) (brookite structure)", "metal_structure": "caesium chloride", "model": "A clean film on a clean face, at 0 K. It is strained to a common cell with at least six of its atoms to a layer, and never to a smaller one or a multiple of that, even where the two lattices match, so it usually meets the face at many different sites. The work of adhesion is the work to part them, or twice the metal's surface energy if that is less. The contact angle follows from it by the Young–Dupré equation.", "method": "r²SCAN+rVV10 with PAW at 450 eV, in the DFT code. The learned potential PET-MAD searched for the face's reconstruction and the film's placing, and DFT relaxed the lowest that it found, with the ceramic's lower half held and the film's outer layers rigid. There is no dipole correction. Each material's crystal and surface energy, and an insulator's band edges, were calculated once beforehand, and aren't among this design's timed runs.", "check_against_measurements": {"summary": "This method failed its check. On 45 pairs that would react, changes in the work of adhesion were 1.3 J/m² from those of liquid drops, mostly read at second hand, where 0.45 was allowed and predicting none gives 0.94. Under half of the large changes had the right sign. The drops' works were divided by 0.78, for temperature. A real drop lies on the products of its reaction, while this film lies on the unreacted crystal. The angle was not scored, and the height and any barrier are unchecked.", "properties": {}}, "warnings": ["A barrier below about 1 eV may be no barrier at all, since r²SCAN's Fermi level stops near its own conduction edge, which lies up to 0.8 eV below HSE06's.", "There is no Hubbard U, and no spin unless the metal is a magnet, so electrons that pass to the oxide's cations are poorly described.", "The film is perfectly ordered, and none of its elements is let gather at a face. Its contact angle is only formal."], "work_of_adhesion_J_per_m2": 1.22, "work_to_part_J_per_m2": 1.22, "work_to_part_before_sides_relax_J_per_m2": 2.0, "work_to_part_by_PET_MAD_J_per_m2": 0.96, "given_back_as_sides_relax_J_per_m2": {"film": 0.16, "ceramic": 0.61}, "contact_angle_degrees": 123, "metal_surface_energy_J_per_m2": 2.7, "ceramic_surface_energy_mean_of_both_faces_J_per_m2": 1.28, "first_layer_above_highest_ceramic_atom_angstrom": 1.57, "first_layer_to_nearest_ceramic_atom": {"Al–Ti": {"least_angstrom": 2.83, "mean_angstrom": 3.08, "film_atoms": 9, "film_atoms_near_the_least": 6, "near_means_within_angstrom": 0.35}, "Al–O": {"least_angstrom": 1.86, "mean_angstrom": 2.3, "film_atoms": 9, "film_atoms_near_the_least": 5, "near_means_within_angstrom": 0.35}, "Ru–Ti": {"least_angstrom": 2.4, "mean_angstrom": 2.89, "film_atoms": 9, "film_atoms_near_the_least": 4, "near_means_within_angstrom": 0.35}, "Ru–O": {"least_angstrom": 2.09, "mean_angstrom": 2.32, "film_atoms": 9, "film_atoms_near_the_least": 7, "near_means_within_angstrom": 0.35}}, "in_the_top_angstrom_of_a_cell_of_the_bare_face": "7 O and 2 Ti", "area_angstrom2": 114.3, "film_principal_strains": [0.0556, -0.0398], "angle_as_laid_between_film_shortest_in_plane_bond_and_face_shortest_repeat_degrees": 0.0, "k_mesh": [5, 1, 1], "electron_barrier_with_HSE06_edges_eV": 0.5, "ceramic_HSE06_gap_on_its_mesh_eV": 3.87, "barrier_range_over_the_middle_atoms_eV": 1.51, "barrier_definition": "The bulk's HSE06 conduction edge, lined up on the electrostatic potential at the slab's middle atoms, less the slab's r²SCAN+rVV10 Fermi level. The range is the span of those atoms' line-ups. That span is between single sites of a thin, relaxed slab, and isn't the mean's error. In 173 test designs the innermost atoms alone moved the mean by at most about 0.25 eV.", "bulk_HSE06_and_r2SCAN_edges_seconds_on_16_CPUs": 169, "crystals": ["TiO₂ is indexed in Pbca, with a = 5.121 Å, b = 9.170 Å, c = 5.443 Å, as DFT relaxed it. It started from the Crystallography Open Database's entry 9009087, which PET-MAD relaxed first.", "RuAl is indexed in Pm-3m, with a = 2.977 Å, as DFT relaxed it. It started from the Crystallography Open Database's entry 1527371, which PET-MAD relaxed first."], "structure_relaxed_by_PET_MAD": {"cell_angstrom": [[0.0, 5.443, 0.0], [-21.006, 0.0, 0.0], [0.0, 0.0, 26.948]], "elements": ["Ti", "Ti", "O", "O", "O", "O", "O", "O", "Ti", "Ti", "O", "O", "O", "O", "Ti", "Ti", "O", "O", "O", "O", "O", "O", "Ti", "Ti", "Ti", "Ti", "O", "O", "O", "O", "O", "O", "Ti", "Ti", "O", "O", "O", "O", "Ti", "Ti", "O", "O", "O", "O", "O", "O", "Ti", "Ti", "Ti", "Ti", "O", "O", "O", "O", "O", "O", "Ti", "Ti", "O", "O", "O", "O", "Ti", "Ti", "O", "O", "O", "O", "O", "O", "Ti", "Ti", "Ti", "Ti", "O", "O", "O", "O", "O", "O", "Ti", "Ti", "O", "O", "O", "O", "Ti", "Ti", "O", "O", "O", "O", "O", "O", "Ti", "Ti", "Al", "Al", "Al", "Al", "Al", "Al", "Al", "Al", "Al", "Ru", "Ru", "Ru", "Ru", "Ru", "Ru", "Ru", "Ru", "Ru", "Al", "Al", "Al", "Al", "Al", "Al", "Al", "Al", "Al", "Ru", "Ru", "Ru", "Ru", "Ru", "Ru", "Ru", "Ru", "Ru", "Al", "Al", "Al", "Al", "Al", "Al", "Al", "Al", "Al", "Ru", "Ru", "Ru", "Ru", "Ru", "Ru", "Ru", "Ru", "Ru", "Al", "Al", "Al", "Al", "Al", "Al", "Al", "Al", "Al", "Ru", "Ru", "Ru", "Ru", "Ru", "Ru", "Ru", "Ru", "Ru"], "positions_angstrom": [[-20.674, 2.935, 6.616], [-10.172, 2.935, 6.616], [-6.05, 1.974, 5.5], [-16.553, 1.974, 5.5], [-0.985, 3.722, 5.784], [-11.488, 3.722, 5.784], [-8.752, 4.314, 5.97], [-19.255, 4.314, 5.97], [-4.798, 0.796, 6.253], [-15.301, 0.796, 6.253], [-8.629, 1.864, 6.11], [-19.132, 1.864, 6.11], [-3.241, 5.202, 6.058], [-13.744, 5.202, 6.058], [-7.122, 3.183, 6.277], [-17.625, 3.183, 6.277], [-3.63, 2.246, 6.528], [-14.132, 2.246, 6.528], [-0.433, 0.994, 6.458], [-10.935, 0.994, 6.458], [-6.075, 4.71, 6.454], [-16.578, 4.71, 6.454], [-1.69, 5.083, 6.922], [-12.193, 5.083, 6.922], [-9.16, 0.308, 7.065], [-19.662, 0.308, 7.065], [-5.045, 0.899, 8.089], [-15.548, 0.899, 8.089], [-10.273, 4.433, 7.96], [-20.776, 4.433, 7.96], [-7.306, 3.223, 8.161], [-17.809, 3.223, 8.161], [-3.476, 2.324, 8.275], [-13.979, 2.324, 8.275], [-7.833, 0.509, 8.415], [-18.336, 0.509, 8.415], [-1.94, 3.429, 8.383], [-12.443, 3.429, 8.383], [-6.151, 4.905, 8.569], [-16.654, 4.905, 8.569], [-2.271, 0.665, 8.569], [-12.774, 0.665, 8.569], [-9.879, 2.006, 8.496], [-20.382, 2.006, 8.496], [-4.76, 3.627, 8.73], [-15.263, 3.627, 8.73], [-0.387, 3.238, 9.452], [-10.89, 3.238, 9.452], [-8.133, 2.206, 9.537], [-18.636, 2.206, 9.537], [-3.771, 1.93, 10.37], [-14.28, 1.796, 10.255], [-9.01, 3.563, 10.448], [-19.632, 3.47, 10.551], [-6.166, 5.014, 10.38], [-16.696, 4.788, 10.468], [-2.29, 0.616, 10.411], [-12.88, 0.484, 10.416], [-6.619, 2.262, 10.896], [-17.044, 2.051, 10.644], [-0.627, 4.985, 10.493], [-11.194, 4.833, 10.617], [-4.896, 3.344, 10.72], [-15.428, 3.13, 10.769], [-1.143, 2.236, 10.831], [-11.56, 2.061, 10.806], [-8.744, 1.088, 11.126], [-19.187, 1.04, 11.056], [-3.418, 4.628, 10.903], [-13.93, 4.469, 10.948], [-9.725, 5.08, 11.75], [-20.375, 5.21, 11.808], [-6.411, 0.322, 12.129], [-17.326, 0.39, 11.942], [-2.137, 0.649, 12.443], [-13.107, 0.832, 12.422], [-7.849, 4.573, 12.6], [-18.548, 4.508, 12.532], [-5.324, 4.065, 12.467], [-15.296, 3.122, 12.614], [-1.383, 2.322, 12.928], [-11.699, 1.988, 12.749], [-4.915, 1.035, 13.0], [-15.858, 0.2, 13.087], [-9.93, 3.138, 12.874], [-20.951, 3.768, 12.948], [-3.661, 5.044, 12.888], [-14.18, 4.644, 12.919], [-10.514, 0.436, 13.162], [-20.641, 1.26, 13.076], [-7.39, 1.578, 13.478], [-17.958, 1.753, 13.239], [-2.922, 3.36, 13.517], [-12.514, 3.492, 13.548], [-8.219, 2.749, 12.302], [-19.328, 2.644, 12.414], [-1.892, 5.259, 15.312], [0.399, 6.866, 15.074], [-4.202, 8.859, 15.179], [-8.916, 5.203, 15.287], [-6.581, 7.073, 15.167], [-11.291, 8.923, 15.162], [-15.892, 5.413, 15.037], [-13.557, 7.1, 15.251], [-18.21, 9.042, 15.235], [-1.905, 7.873, 15.247], [0.403, 4.16, 15.05], [-4.258, 6.093, 15.096], [-8.946, 8.029, 15.067], [-6.584, 4.322, 15.123], [-11.189, 6.235, 15.118], [-15.851, 8.147, 15.023], [-13.553, 4.489, 15.241], [-18.199, 6.352, 15.16], [-3.106, 7.02, 17.284], [-0.719, 8.893, 17.256], [-5.424, 5.26, 17.211], [-10.079, 7.101, 17.22], [-7.757, 8.89, 17.203], [-12.394, 5.358, 17.288], [-17.05, 7.182, 17.207], [-14.772, 8.915, 17.223], [-19.412, 5.258, 17.204], [-0.709, 6.169, 17.274], [-19.408, 7.992, 17.247], [-3.087, 4.349, 17.273], [-7.748, 6.198, 17.229], [-5.416, 8.006, 17.238], [-10.102, 4.342, 17.266], [-14.769, 6.203, 17.244], [-12.413, 8.022, 17.262], [-17.07, 4.445, 17.238], [-1.911, 5.281, 19.343], [0.423, 7.096, 19.343], [-4.245, 8.91, 19.343], [-8.913, 5.281, 19.343], [-6.579, 7.096, 19.343], [-11.247, 8.91, 19.343], [-15.915, 5.281, 19.343], [-13.581, 7.096, 19.343], [-18.249, 8.91, 19.343], [-1.911, 8.003, 19.343], [0.423, 4.374, 19.343], [-4.245, 6.188, 19.343], [-8.913, 8.003, 19.343], [-6.579, 4.374, 19.343], [-11.247, 6.188, 19.343], [-15.915, 8.003, 19.343], [-13.581, 4.374, 19.343], [-18.249, 6.188, 19.343], [-3.078, 7.096, 21.448], [-0.744, 8.91, 21.448], [-5.412, 5.281, 21.448], [-10.08, 7.096, 21.448], [-7.746, 8.91, 21.448], [-12.414, 5.281, 21.448], [-17.082, 7.096, 21.448], [-14.748, 8.91, 21.448], [-19.416, 5.281, 21.448], [-0.744, 6.188, 21.448], [-19.416, 8.003, 21.448], [-3.078, 4.374, 21.448], [-7.746, 6.188, 21.448], [-5.412, 8.003, 21.448], [-10.08, 4.374, 21.448], [-14.748, 6.188, 21.448], [-12.414, 8.003, 21.448], [-17.082, 4.374, 21.448]]}, "structure_relaxed_by_DFT": {"cell_angstrom": [[0.0, 5.443, 0.0], [-21.006, 0.0, 0.0], [0.0, 0.0, 26.948]], "elements": ["Ti", "Ti", "O", "O", "O", "O", "O", "O", "Ti", "Ti", "O", "O", "O", "O", "Ti", "Ti", "O", "O", "O", "O", "O", "O", "Ti", "Ti", "Ti", "Ti", "O", "O", "O", "O", "O", "O", "Ti", "Ti", "O", "O", "O", "O", "Ti", "Ti", "O", "O", "O", "O", "O", "O", "Ti", "Ti", "Ti", "Ti", "O", "O", "O", "O", "O", "O", "Ti", "Ti", "O", "O", "O", "O", "Ti", "Ti", "O", "O", "O", "O", "O", "O", "Ti", "Ti", "Ti", "Ti", "O", "O", "O", "O", "O", "O", "Ti", "Ti", "O", "O", "O", "O", "Ti", "Ti", "O", "O", "O", "O", "O", "O", "Ti", "Ti", "Al", "Al", "Al", "Al", "Al", "Al", "Al", "Al", "Al", "Ru", "Ru", "Ru", "Ru", "Ru", "Ru", "Ru", "Ru", "Ru", "Al", "Al", "Al", "Al", "Al", "Al", "Al", "Al", "Al", "Ru", "Ru", "Ru", "Ru", "Ru", "Ru", "Ru", "Ru", "Ru", "Al", "Al", "Al", "Al", "Al", "Al", "Al", "Al", "Al", "Ru", "Ru", "Ru", "Ru", "Ru", "Ru", "Ru", "Ru", "Ru", "Al", "Al", "Al", "Al", "Al", "Al", "Al", "Al", "Al", "Ru", "Ru", "Ru", "Ru", "Ru", "Ru", "Ru", "Ru", "Ru"], "positions_angstrom": [[-20.674, 2.935, 6.616], [-10.172, 2.935, 6.616], [-6.05, 1.974, 5.5], [-16.553, 1.974, 5.5], [-0.985, 3.722, 5.784], [-11.488, 3.722, 5.784], [-8.752, 4.314, 5.97], [-19.255, 4.314, 5.97], [-4.798, 0.796, 6.253], [-15.301, 0.796, 6.253], [-8.629, 1.864, 6.11], [-19.132, 1.864, 6.11], [-3.241, 5.202, 6.058], [-13.744, 5.202, 6.058], [-7.122, 3.183, 6.277], [-17.625, 3.183, 6.277], [-3.63, 2.246, 6.528], [-14.132, 2.246, 6.528], [-0.433, 0.994, 6.458], [-10.935, 0.994, 6.458], [-6.075, 4.71, 6.454], [-16.578, 4.71, 6.454], [-1.69, 5.083, 6.922], [-12.193, 5.083, 6.922], [-9.16, 0.308, 7.065], [-19.662, 0.308, 7.065], [-5.045, 0.899, 8.089], [-15.548, 0.899, 8.089], [-10.273, 4.433, 7.96], [-20.776, 4.433, 7.96], [-7.306, 3.223, 8.161], [-17.809, 3.223, 8.161], [-3.476, 2.324, 8.275], [-13.979, 2.324, 8.275], [-7.833, 0.509, 8.415], [-18.336, 0.509, 8.415], [-1.94, 3.429, 8.383], [-12.443, 3.429, 8.383], [-6.151, 4.905, 8.569], [-16.654, 4.905, 8.569], [-2.271, 0.665, 8.569], [-12.774, 0.665, 8.569], [-9.879, 2.006, 8.496], [-20.382, 2.006, 8.496], [-4.76, 3.627, 8.73], [-15.263, 3.627, 8.73], [-0.387, 3.238, 9.452], [-10.89, 3.238, 9.452], [-8.133, 2.206, 9.537], [-18.636, 2.206, 9.537], [-3.762, 1.922, 10.353], [-14.27, 1.797, 10.254], [-9.041, 3.572, 10.427], [-19.647, 3.474, 10.538], [-6.142, 5.054, 10.371], [-16.695, 4.791, 10.441], [-2.303, 0.607, 10.421], [-12.874, 0.468, 10.436], [-6.621, 2.318, 10.832], [-17.049, 2.072, 10.635], [-0.634, 4.981, 10.471], [-11.196, 4.852, 10.592], [-4.918, 3.327, 10.703], [-15.417, 3.124, 10.793], [-1.15, 2.249, 10.806], [-11.544, 2.085, 10.788], [-8.759, 1.122, 11.112], [-19.187, 1.027, 11.02], [-3.432, 4.618, 10.89], [-13.943, 4.462, 10.923], [-9.699, 5.085, 11.712], [-20.343, 5.166, 11.764], [-6.358, 0.268, 12.153], [-17.328, 0.382, 11.916], [-2.138, 0.637, 12.417], [-13.073, 0.814, 12.396], [-7.854, 4.562, 12.521], [-18.534, 4.458, 12.517], [-5.32, 4.024, 12.457], [-15.288, 3.106, 12.621], [-1.373, 2.304, 12.915], [-11.666, 2.002, 12.763], [-4.839, 1.02, 12.942], [-15.84, 0.198, 13.026], [-9.905, 3.099, 12.904], [-20.967, 3.761, 12.92], [-3.632, 4.997, 12.853], [-14.158, 4.66, 12.914], [-10.512, 0.406, 13.133], [-20.657, 1.231, 13.02], [-7.309, 1.52, 13.407], [-17.973, 1.676, 13.191], [-2.884, 3.364, 13.541], [-12.532, 3.502, 13.557], [-8.184, 2.738, 12.298], [-19.322, 2.631, 12.414], [-1.914, 5.261, 15.299], [0.356, 6.715, 14.966], [-4.194, 8.882, 15.155], [-8.932, 5.24, 15.27], [-6.611, 7.138, 15.126], [-11.334, 8.962, 15.152], [-15.919, 5.547, 14.95], [-13.582, 7.204, 15.224], [-18.178, 9.31, 15.156], [-1.887, 7.843, 15.255], [0.39, 4.114, 15.053], [-4.266, 6.095, 15.051], [-9.014, 8.112, 14.977], [-6.586, 4.357, 15.171], [-11.245, 6.259, 15.092], [-15.862, 8.272, 15.012], [-13.592, 4.604, 15.271], [-18.204, 6.575, 15.199], [-3.132, 7.038, 17.275], [-0.728, 8.93, 17.267], [-5.426, 5.33, 17.219], [-10.093, 7.135, 17.203], [-7.786, 8.933, 17.209], [-12.394, 5.42, 17.309], [-17.024, 7.298, 17.243], [-14.781, 8.938, 17.24], [-19.434, 5.268, 17.209], [-0.727, 6.208, 17.237], [-19.409, 8.011, 17.155], [-3.098, 4.37, 17.25], [-7.765, 6.254, 17.188], [-5.433, 8.071, 17.194], [-10.121, 4.381, 17.228], [-14.77, 6.227, 17.192], [-12.423, 8.066, 17.235], [-17.058, 4.55, 17.207], [-1.92, 5.328, 19.313], [0.414, 7.142, 19.313], [-4.254, 8.957, 19.313], [-8.922, 5.328, 19.313], [-6.588, 7.142, 19.313], [-11.256, 8.957, 19.313], [-15.924, 5.328, 19.313], [-13.59, 7.142, 19.313], [-18.258, 8.957, 19.313], [-1.92, 8.05, 19.313], [0.414, 4.421, 19.313], [-4.254, 6.235, 19.313], [-8.922, 8.05, 19.313], [-6.588, 4.421, 19.313], [-11.256, 6.235, 19.313], [-15.924, 8.05, 19.313], [-13.59, 4.421, 19.313], [-18.258, 6.235, 19.313], [-3.087, 7.142, 21.418], [-0.753, 8.957, 21.418], [-5.421, 5.328, 21.418], [-10.089, 7.142, 21.418], [-7.755, 8.957, 21.418], [-12.423, 5.328, 21.418], [-17.091, 7.142, 21.418], [-14.757, 8.957, 21.418], [-19.425, 5.328, 21.418], [-0.753, 6.235, 21.418], [-19.425, 8.05, 21.418], [-3.087, 4.421, 21.418], [-7.755, 6.235, 21.418], [-5.421, 8.05, 21.418], [-10.089, 4.421, 21.418], [-14.757, 6.235, 21.418], [-12.423, 8.05, 21.418], [-17.091, 4.421, 21.418]]}, "notes_on_the_results": {"warnings": ["By PET-MAD's energies of known phases, these two would react, by 0.15 eV an atom. This is their contact before any new phase has grown."]}, "run_times": ["search of a film's placings with PET-MAD (168 atoms): 153 s on 16 vCPUs (AMD EPYC).", "r²SCAN+rVV10 relaxation of a slab, 6 runs (72 to 168 atoms): 45 to 1,199 s each on 16 vCPUs (Intel Xeon).", "r²SCAN+rVV10 levels of a slab (168 atoms): 101 s on 16 vCPUs (Intel Xeon)."]}